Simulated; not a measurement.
{"formula": "Ba3ZnIrO6", "space_group": "C2/c", "property": "lattice thermal conductivity", "of": {"temperature_K": 300}, "method": {"name": "the phonons' Boltzmann equation with three-phonon, four-phonon and isotope scattering but none by spins, and wave-like tunnelling between branches, on forces from r²SCAN", "program": "The DFT code, phono3py 4.13 and FourPhonon 1.3, with our own scripts for the force constants", "known_error": "In our test of r²SCAN near 300 K on 7 crystals with such strongly damped phonons, it was typically a factor of 1.4 from the measured value, and mostly too low. None of those was a metal or a magnet, or held hydrogen."}, "notes": ["The crystal is taken as perfectly ordered, and any mixing of its elements on one kind of site, as in a solid solution, would usually lower the conductivity, and greatly if their masses differ widely.", "The conductivity is a mean over directions, for the perfect lattice as it is at 0 K, whether or not that survives to this temperature.", "The force constants were fitted to the forces in 68 randomly displaced supercells, without the long-range forces of Born charges, for which the crystal's gap in r²SCAN is too narrow.", "The forces are those of the ferromagnetic state that was calculated, at 0 K. Heat that the spins carry is left out, and so is their scattering of phonons. That scattering would lower the lattice's part, above all where the spins are disordered. In our test at 300 K, MnF₂, MnO and MnTe, and NiO and Fe₂O₃ with a U, came out at 0.7 to 1.4 times their measured conductivities, but Cr₂O₃ at 3.4 times.", "The strongest bonds set the cubic forces' share, which says little of a loosely held atom.", "The carriers' medians are weighted by the heat that each mode carries, and that of the free path needn't be the product of the other two. These medians follow whichever modes still carry the heat, so more scattering can raise them.", "Branches are counted from the lowest at each wavevector.", "The phonons' mesh has 250 wavevectors, and a listed mode's share of the heat is that of all its equivalent wavevectors together. The modes nearest Γ also stand for the longer waves that the mesh misses, so their shares, and those of the lowest frequencies, depend on the mesh.", "Tunnelling between branches is in the conductivity, and is left out of the shares of the heat and of the medians.", "An element's sites are numbered in the order in which the structure lists them.", "The heat capacity and the diffusivity too are the vibrations' alone.", "Wavevectors q are in the reciprocal axes of the conventional cell.", "The values leave out spin–orbit coupling.", "The remaining notes are on the crystal's structure and ground state.", "The magnetic orders were compared without spin–orbit coupling, which is strong on Ir, and can change which is lowest.", "r²SCAN can choose the wrong magnetic order, or give one to a crystal that really has none."], "caution": "Some of these results are doubtful; see the notes after them.", "structure": {"cell": {"a": 9.39, "b": 10.051, "c": 7.258, "beta": 93.29}, "sites": [["Ba", "4e", 0, 0.1159, 0.25], ["Ba", "8f", 0.1812, 0.4338, 0.3951], ["Zn", "4e", 0, 0.7593, 0.25], ["Ir", "4c", 0.25, 0.25, 0], ["O", "8f", 0.0725, 0.3458, 0.0619], ["O", "8f", 0.1213, 0.0985, 0.9094], ["O", "8f", 0.2012, 0.3141, 0.7306]], "relaxed_in": "r²SCAN", "starting_structure": "a guess, made by putting other elements into another crystal's structure, and relaxing or resizing it with learned potentials"}, "values": {"conductivity_W_per_m_K": 2.2, "conductivity_by_axis_W_per_m_K": {"a": 2.5, "b": 2.1, "c": 2.1}, "principal_conductivities_W_per_m_K": [2.1, 2.1, 2.6], "isotopically_pure_conductivity_W_per_m_K": 2.2, "conductivity_in_100_nm_grains_W_per_m_K": 1.7, "conductivity_by_axis_within_one_100_nm_grain_W_per_m_K": {"a": 1.9, "b": 1.6, "c": 1.7}, "frequency_below_which_heat_is_carried_in_100_nm_grains_cm-1": {"50%": 50, "90%": 141}, "percent_of_heat_by_the_lowest_three_branches_in_100_nm_grains": 68, "lattice_thermal_diffusivity_mm2_per_s": 0.98, "isochoric_heat_capacity_MJ_per_m3_K": 2.28, "heat_carriers": {"median_free_path_nm": 25, "median_speed_km_per_s": 2.5, "median_lifetime_ps": 8.7, "percent_of_heat_capacity_that_carries_half_the_heat": 0.49}, "frequency_below_which_heat_is_carried_cm-1": {"50%": 43, "90%": 121}, "percent_of_heat_by_frequency_cm-1": {"0 to 40": 47, "40 to 60": 25, "60 to 80": 7, "80 to 100": 5, "100 to 120": 5, "120 to 140": 3, "140 to 160": 2, "160 to 180": 0, "over 180": 5}, "percent_of_heat_by_branch": {"1": 17, "2": 37, "3": 23, "4": 1, "5": 1, "6": 1, "7 to 66": 21}, "modes_that_carry_the_most_heat": [{"branch": 3, "at": "q = (0, 1/5, 0)", "equivalent_wavevectors": 2, "frequency_cm-1": 32, "speed_km_per_s": 4.7, "lifetime_ps": 34, "percent_of_heat": 5.7}, {"branch": 2, "at": "q = (1/5, 0, 0)", "equivalent_wavevectors": 2, "frequency_cm-1": 20, "speed_km_per_s": 3.0, "lifetime_ps": 65, "percent_of_heat": 4.9}, {"branch": 2, "at": "q = (0, 0, 1/5)", "equivalent_wavevectors": 2, "frequency_cm-1": 27, "speed_km_per_s": 2.9, "lifetime_ps": 46, "percent_of_heat": 4.5}, {"branch": 3, "at": "q = (1/5, 0, 0)", "equivalent_wavevectors": 2, "frequency_cm-1": 33, "speed_km_per_s": 4.5, "lifetime_ps": 20, "percent_of_heat": 3.5}, {"branch": 2, "at": "q = (1/5, 1/5, 0)", "equivalent_wavevectors": 4, "frequency_cm-1": 27, "speed_km_per_s": 3.0, "lifetime_ps": 26, "percent_of_heat": 3.3}, {"branch": 2, "at": "q = (0, 1/5, 1/5)", "equivalent_wavevectors": 4, "frequency_cm-1": 30, "speed_km_per_s": 3.0, "lifetime_ps": 17, "percent_of_heat": 2.8}, {"branch": 3, "at": "q = (1/5, 1/5, 0)", "equivalent_wavevectors": 4, "frequency_cm-1": 43, "speed_km_per_s": 4.1, "lifetime_ps": 11, "percent_of_heat": 2.6}, {"branch": 1, "at": "q = (1/5, 1/5, 0)", "equivalent_wavevectors": 4, "frequency_cm-1": 23, "speed_km_per_s": 2.5, "lifetime_ps": 28, "percent_of_heat": 2.5}], "heat_capacity_weighted_anharmonic_linewidth_percent_of_frequency": 4.3, "cubic_forces_at_classical_thermal_displacements_percent_of_harmonic": 17, "four_phonon_percent_of_heat_carrying_phonons_scattering": 15, "tunnelling_percent_of_conductivity": 16}, "ground_state": {"method": "r²SCAN", "program": "dft", "energy_above_hull_meV_per_atom": 0, "magnetic_order": "ferromagnetic", "kind_of_order_is_decided_in_this_method": false}, "notes_on_the_results": {"notes": ["The direction of the lowest principal value lies 21° from c.", "The conductivity would be 16% higher without four-phonon scattering, and unchanged in the relaxation-time approximation.", "Our own correction for the longest sound waves, which phono3py's mesh samples poorly, gives 15% of the conductivity.", "The grains' walls are taken to scatter every phonon. The conductivity in grains includes 0.36 W/(m K) of tunnelling, which was calculated again with the walls' scattering added to the modes' widths. The values by axis within one grain include tunnelling.", "Tunnelling isn't calculated again for the mean values without four-phonon scattering and with one isotope of each element, but is held at 0.36 W/(m K).", "By the fitted force constants, the lowest optical mode at Γ is 70 cm⁻¹, with 52% of its kinetic energy on Zn and 39% on Ba (20% on Ba2 and 18% on Ba1); and the lowest mode of the waves that double the cell, at the zone-boundary point q = (1, 0, 0), is 41 cm⁻¹, with 63% of its kinetic energy on Ba (45% on Ba2 and 18% on Ba1), 22% on O (12% on O1) and 15% on Zn. A mode can be low because its atoms are heavy, so these shares needn't show which atom is held most loosely. But a separate calculation by frozen waves gave 30 cm⁻¹ for the lowest mode of the waves that double the cell. So at least one of the two calculations is off there, and the conductivity may be too.", "At 300 K its phonons are strongly damped. Heat then also shifts their frequencies, which is left out, and can change the value by a third or more.", "A separate calculation of its harmonic spectrum, by frozen waves, found no imaginary mode at its own wavevectors.", "The remaining notes are on the crystal's structure and ground state.", "The crystal's relaxation began in space group R-3c with 22 atoms in the primitive cell, and didn't keep that symmetry.", "The magnetic order is undecided, since the lowest states are too close to rank with confidence.", "Without a U, the gap in r²SCAN of a compound with moments on an open d shell can be several times too narrow."]}, "run_times": {"this_property": ["Drawing of randomly displaced supercells: 3 s on 4 vCPUs (AMD EPYC).", "r²SCAN single point, 74 runs (spin-polarised): from 55 s (66 atoms, 18 k-points) to 11 min (110 atoms, 36 k-points) on 16 vCPUs (AMD EPYC), summing to 3.4 h.", "phono3py and FourPhonon, phonon Boltzmann transport with three-phonon scattering and randomly sampled four-phonon processes, after a fit of force constants to given forces (22 atoms, 250 three-phonon q-points): 5.2 min on 16 vCPUs (AMD EPYC).", "Together these used 56 vCPU-hours."]}}